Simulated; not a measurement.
{"formula": "AgGaSe2", "space_group": "I-42d", "property": "the band gap in LAK, TASK, mTASK or HLE17, semilocal stand-ins for a hybrid", "method": {"name": "a meta-GGA made for gaps, starting from the crystal as relaxed in r²SCAN", "program": "VASP 6.6.1", "settings": {"functional": "HLE17"}, "run_in": "HLE17", "in_general": "Each meta-GGA is self-consistent on the ground state's structure and magnetic order, without spin–orbit coupling. In our tests against measured gaps, mean errors for s–p semiconductors and wide-gap insulators were: TASK +0.1 and −0.5 eV, mTASK +0.4 and +0.5, LAK −0.2 and −2.4, HLE17 −0.3 and −1.7, and r²SCAN −0.6 and −2.5. All were low for oxides with empty d shells, and TASK averaged −0.7 in oxides and fluorides. VASP gives the levels, and our own scripts find the band edges. Any check in GPAW calls Libxc through a wrapper of our own for LAK and HLE17, and makes some of its PAW files afresh.", "caveats": ["HLE17's authors scaled its exchange and correlation empirically, partly to match semiconductors' measured band gaps, and this crystal may have been among those used."]}, "values": {"band_gap_in_HLE17_in_eV": 1.1, "excess_of_the_least_direct_gap_over_the_band_gap_in_HLE17_in_eV": 0}, "structure": {"cell": {"a": 6.016, "c": 10.995}, "sites": [["Ag", "4a", 0, 0, 0], ["Ga", "4b", 0, 0, 0.5], ["Se", "8d", 0.2823, 0.25, 0.125]], "relaxed_in": "r²SCAN", "starting_structure": "a measured one from the Crystallography Open Database"}, "notes_on_the_results": {"notes": ["Band gap in HLE17, by VASP, on the structure that r²SCAN gave: 1.10 eV, direct, at Γ.", "Band gap in r²SCAN itself, by our DFT code in the ground state: 0.84 eV, direct, at Γ."]}, "run_times": {"this_calculation": ["VASP, HLE17 ground state and band-edge search (8 atoms, 5×5×5 k-mesh): 2.9 min on 16 vCPUs (AMD EPYC)."]}}